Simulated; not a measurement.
{"formula": "CeTh3O8", "space_group": "Pm-3m", "property": "spin–orbit splittings at the band edges", "method": {"name": "r²SCAN with spin–orbit coupling", "program": "our DFT code", "known_error": "In our tests on 11 semiconductors with no atom heavier than tellurium, r²SCAN's split-off energies were typically 5% under the measured ones (in Carrier and Wei, arXiv:cond-mat/0403409), while its gaps are usually too narrow, and its spin splittings have had only one test against measurement (Sakano et al., arXiv:1205.3005)."}, "notes": ["The bands, and so the gap, were made self-consistent with spin–orbit coupling, with no atom moved.", "The crystal has an inversion, which with time reversal keeps every level twofold, so no band's spins are split.", "The remaining notes are on the crystal's structure and ground state.", "The gap in r²SCAN is typically 20 to 30% too narrow, by our tests.", "With spin–orbit coupling a gap in r²SCAN is usually too narrow, so it needn't be nearer the real one than the gap without."], "structure": {"cell": {"a": 5.563}, "sites": [["Ce", "1a", 0, 0, 0], ["Th", "3c", 0, 0.5, 0.5], ["O", "8g", 0.2479, 0.2479, 0.2479]], "relaxed_in": "r²SCAN", "starting_structure": "a calculated one from the Alexandria database"}, "values": {"r²SCAN_gap_without_the_coupling_eV": 2.13, "r²SCAN_gap_with_the_coupling_eV": 2.01, "valence_top_at": "M", "conduction_bottom_at": "X", "valence_spin_splitting_meV": 0, "valence_spin_splitting_coefficient_α_eV_Å": 0, "conduction_spin_splitting_meV": 0, "conduction_spin_splitting_coefficient_α_eV_Å": 0}, "ground_state": {"method": "r²SCAN", "program": "our DFT code", "energy_above_hull_meV_per_atom": 7, "magnetic_order": "none"}, "repeats": [{"of": "a study of the band edges with spin–orbit coupling", "report": ["VASP calculated the crystal again in r²SCAN with spin–orbit coupling, self-consistently and with no atom moved. VASP's levels were taken at the k-points of our DFT code's edges. The bands without the coupling are our DFT code's.", "Band gap with the coupling: 1.96 eV, indirect, from M to X. At the valence edge's k-point the direct gap is only 7.7 meV wider.", "Without the coupling, neither edge is a threefold level that lies clear of the other bands, so no split-off energy is given.", "The crystal has an inversion, which with time reversal keeps every level twofold, so no band's spins are split."]}], "notes_on_the_results": {"notes": ["Without the coupling, neither edge is a threefold level that lies clear of the other bands, so no split-off energy is given."]}, "run_times": {"this_property": ["Our DFT code, r²SCAN+SOC single point with band energies (12 atoms, 54 k-points, with a search for the band edges over many further k-points): 9 s on 16 vCPUs (Intel Xeon)."]}}